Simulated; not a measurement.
{"formula": "SmNiSi2", "space_group": "Cmcm", "property": "optical response and colour of a metal", "method": {"name": "r²SCAN", "program": "our DFT code", "known_error": "In our tests on 21 metals, its reflectance near 633 nm missed the measured one by 4 percentage points in the median, but by 19 to 28 in copper, TiN and AuAl₂, and in an earlier test by 38 in VN."}, "notes": ["The spectrum is that of independent particles, without local fields or spin–orbit coupling. The free electrons' damping isn't calculated, but taken as 0.1 eV. The transitions between bands are smeared by 0.1 eV, and their lifetimes, which would smooth peaks and dips, are left out.", "A reflectance is a flat surface's at normal incidence, and the colour is that of its mirror reflection in daylight. They and ε are means over polarisations. The film is free-standing and has that mean ε, and the sunlight is AM1.5G. The sphere is far smaller than the wavelength, and a value for a range is a mean over photon energy.", "The 4f electrons of Sm are held in the core, so every transition from or to them is missing.", "The lowest plasmon is taken as the first energy at which ε₁ rises through zero with an ε₂ under 2, or under 5 if that zero is sharp. The strongest peak of energy loss can lie far higher. Over 8 eV ε₁ often grazes zero, so the plasmon can be many eV wide, and another zero could have counted. Its energy hasn't been tested against measurement.", "The remaining notes are on the crystal's structure and ground state.", "Sm is calculated as trivalent, with its 4f electrons held in the core, so their moment and levels are left out. Its PAW file is pslibrary's, regenerated with an added f projector that was set by agreement with VASP."], "structure": {"cell": {"a": 4.077, "b": 16.348, "c": 4.01}, "sites": [["Sm", "4c", 0, 0.1068, 0.25], ["Ni", "4c", 0, 0.3197, 0.25], ["Si", "4c", 0, 0.4592, 0.25], ["Si", "4c", 0, 0.7501, 0.25]], "relaxed_in": "r²SCAN", "starting_structure": "a calculated one from the Materials Project"}, "values": {"unscreened_plasma_energy_of_free_electrons_eV": 4.73, "least_unscreened_plasma_energy_over_polarisations_eV": 3.76, "polarisation_of_plasmon_and_onset": "along c", "lowest_plasmon_eV": 16.6, "interband_onset_eV": null, "reflectance_percent": {"450 nm": 46, "550 nm": 49, "633 nm": 50, "650 nm": 50}, "permittivity_at_633_nm": {"ε1": 3.2, "ε2": 18}, "interband_ε2": {"0.5 eV": 33, "0.75 eV": 20, "1 eV": 15, "1.25 eV": 16, "1.5 eV": 18, "2 eV": 18, "3 eV": 14, "5 eV": 9.3}, "colour_CIELAB": {"L*": 75, "a*": 1, "b*": 3, "C*": 3}, "sunlight_absorbed_by_an_opaque_piece_percent": 46, "daylight_through_a_10_nm_film_percent": 27, "width_of_hyperbolic_range_eV": 0.0, "absorption_of_a_small_sphere_in_water_um2_per_um3": {"400 to 700 nm": 15, "700 to 1350 nm": 7.1}, "mean_interband_ε2_from_800_to_2500_nm": 19}, "ground_state": {"method": "r²SCAN", "program": "our DFT code", "energy_above_hull_meV_per_atom": 0, "magnetic_order_without_4f_moments": "none"}, "notes_on_the_results": {"notes": ["The free electrons' plasma energy is 4.73 eV (5.0 along a, 3.8 along b and 5.3 along c). The plasmon is given for light polarised along c, where the crystal conducts best. That polarisation's ε₁ first rises through zero at 2.06 eV, but with an ε₂ of 16 that is too damped to count as a plasmon. The lowest zero that is sharp, or has little loss, is the plasmon at 16.60 eV.", "For light polarised along c, the ε₂ of the transitions between bands is already over 1 at 0.3 eV, the lowest energy that is looked at, so no onset is given. A clear window, in which it stays under 1 just above the plasmon, is looked for only where the plasmon lies under 5 eV.", "At 633 nm, by axis, ε is 4.2 + 17i along a, 5.7 + 20i along b and −0.43 + 17i along c. Depending on the polarisation, it reflects 48% along a, 50% along b and 51% along c, a contrast of 4 points by the unrounded values.", "The absorption of a small sphere of it in water has no strong, clear peak between 0.5 and 5 eV, but rises to 50 μm² per μm³ by 5 eV. The sphere's plasmon needs ε₁ near −3.5 and a small ε₂.", "From 4.34 eV to 5.47 eV, ε₁ is negative for one polarisation and positive for another, and that is the widest of several such stretches. But to count as hyperbolic it has to be larger in size than ε₂ in both, and no such range is 0.05 eV wide. Within that stretch it comes nearest at 4.99 eV, where ε is 1.9 + 9.4i along a, −1.7 + 8.2i along b and 0.06 + 10i along c."]}, "run_times": {"this_property": ["Our DFT code, r²SCAN single point with independent-particle optics (8 atoms, 448 k-points, 61 empty bands): 14 min on 4 vCPUs (AMD EPYC)."]}}